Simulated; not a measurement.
{"formula": "SrAuSb", "space_group": "P-6m2", "property": "Bader charges", "method": {"name": "r²SCAN+rVV10, with Bader's analysis of the density", "program": "our DFT code", "known_error": "In our tests on over 100 crystals, our DFT code's and VASP's mean charges of an element differed by 0.01 e in the median, and by about 0.3 e at most, in perchlorates, where our DFT code's match a calculation with all the electrons."}, "notes": ["A Bader charge is not an oxidation state: in a salt it's usually smaller, and in an alloy it also counts how the atoms share the space.", "Our own script averages the atoms' charges, and gives any maximum of the density on a bond between two like atoms of a non-metal or metalloid to those atoms.", "Electrons between the atoms, as in an electride, count as an atom's unless the density has a maximum there.", "The values leave out spin–orbit coupling."], "structure": {"cell": {"a": 4.655, "c": 4.499}, "sites": [["Sr", "1a", 0, 0, 0], ["Au", "1d", "1/3", "2/3", 0.5], ["Sb", "1f", "2/3", "1/3", 0.5]], "relaxed_in": "r²SCAN+rVV10", "starting_structure": "a calculated one from the Alexandria database"}, "values": {"mean_charges_e": {"Sr": 1.46, "Au": -0.94, "Sb": -0.52}, "mean_basin_volumes_Å3": {"Sr": 20.1, "Au": 31.1, "Sb": 33.2}}, "ground_state": {"method": "r²SCAN+rVV10", "program": "our DFT code", "energy_above_hull_meV_per_atom": 41, "magnetic_order": "none"}, "notes_on_the_results": {"notes": ["The remaining notes are on the crystal's structure and ground state.", "The crystal lies 41 meV per atom above another structure of this formula, in space group P6_3/mmc."]}, "run_times": {"this_property": ["Our DFT code, r²SCAN+rVV10 single point with Bader charges (3 atoms, 2,940 k-points): 26 s on 4 vCPUs (Intel Xeon)."]}}